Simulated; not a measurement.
{"material": "amorphous Sr₀.₆Ta₀.₄O₁.₆ on Si", "family": "amorphous insulators on silicon, germanium and other cubic channels", "design": {"channel": "Si", "host": "Sr", "guest": "Ta", "share": 0.4, "nitrogen": 0}, "what": "one periodic stack of amorphous Sr₀.₆Ta₀.₄O₁.₆ and Si(001), with two interfaces", "formula": "Sr24Ta16O80Si88", "method": "A stack is periodic, with two abrupt interfaces on Si(001), and has no native oxide, interlayer, hydrogen or fixed charge. The insulator has just enough extra anions to take the electrons of the faces' cut bonds. The insulator was melted and quenched between the faces by the learned potential PET-MAD, with every mass set to 25 u, under restraints that keep the channel whole, its back bonds free of anions, the anions apart and the film unpolarised. Then r²SCAN relaxed it for up to about eight steps at one k-point, with the channel's inner planes held, and lined up the two sides by the potentials at their atoms. The insulator's edges are medians over 6 cells of the glass alone, which PET-MAD quenched and r²SCAN relaxed. They are from PBE0 with 1/ε∞ of exact exchange, in one snapshot of PET-MAD's zero-point and 300 K vibrations. The channel's edges are HSE06's at r²SCAN's lattice, with the valence edge raised as spin–orbit coupling raises r²SCAN's. The code is our DFT code, but for the channel's lattice and spin–orbit shift and the glass's ε∞, which are VASP's.", "check_against_measurements": {"summary": "This method failed its check, against internal photoemission from one group on 12 channels and photoemission from seven groups on silicon. Between channels, a change in the insulator's conduction edge over the channel's valence edge was 0.68 eV off (root mean square), where 0.5 was allowed and predicting no change gives 0.70. A change of insulator was 0.69 eV off for electrons, against 0.64, and 0.87 for holes, against 0.92. Without silica, both were about twice as far off as predicting no change. Against internal photoemission, the conduction edges of insulators other than silica lay 0.5 eV too low on silicon, on average, and 0.5 eV too high on germanium. Barriers for holes were 0.7 eV too high on average, and Al₂O₃'s and HfO₂'s on silicon 0.9 to 2.3 eV too high. Nine of the alloy channels weren't compared, SiGe among them. The channel's gap, which the barrier for electrons subtracts, is unchecked, as are the density, the permittivity and the bonds.", "properties": {}}, "caveats": ["The potential feels no long-range field, and it sets where the ions near the interface end up, and so the interface's dipole. Melting eight pairs again in r²SCAN moved their mean barriers by up to 0.7 eV, and the standard errors leave that out.", "A stack has a gap if r²SCAN gives it over 0.3 eV at its one k-point. The others are averaged in, and the mean is unsound if they are the majority.", "By our own rule, a cell is partly crystallised if its cations' strongest Bragg peak is over half a perfect crystal's. Glassy ones have 0.15 to 0.4 of it, and some lie between.", "The hybrid's gaps of these glasses can miss those of real films by about 2 eV either way. Silica's is 9.9 eV against a measured 8.9 (Afanas'ev and Stesmans, 2000)."], "this_stack": {"electron_barrier_ev": 1.581, "hole_barrier_ev": 3.465, "r2scan_gap_at_one_k_point_ev": 1.175}, "mean_of_all_stacks": {"electron_barrier_ev": 1.195, "hole_barrier_ev": 3.852, "percent_with_a_gap": 100.0}, "partly_crystallised": false, "strongest_bragg_peak_of_the_cations": 0.288, "mean_atom_of_the_channel_faces": {"bonds_to_insulator_anions": 2.0, "bonds_to_insulator_cations": 0.0, "bonds_along_the_face": 0.0, "share_with_under_four_bonds": 0.0}, "largest_force_left_ev_angstrom": 0.219, "quench_ps": 13.8, "structure_from_learned_potential": {"lattice_angstrom": [[10.88, 0.0, 0.0], [0.0, 10.88, 0.0], [0.0, 0.0, 33.032]], "sites_fractional": [["Si", 0.9989, 0.9898, 0.4135], ["Si", 0.291, 0.272, 0.4107], ["Si", 0.9875, 0.484, 0.4122], ["Si", 0.2849, 0.7649, 0.4115], ["Si", 0.4976, 0.9714, 0.417], ["Si", 0.771, 0.2726, 0.4156], ["Si", 0.4924, 0.4819, 0.4166], ["Si", 0.8014, 0.7692, 0.4146], ["Si", 0.1345, 0.3743, 0.3729], ["Si", 0.3941, 0.1212, 0.3731], ["Si", 0.137, 0.877, 0.3725], ["Si", 0.3852, 0.6183, 0.3719], ["Si", 0.6288, 0.3752, 0.3725], ["Si", 0.8792, 0.1274, 0.3741], ["Si", 0.6395, 0.8686, 0.3745], ["Si", 0.8879, 0.6265, 0.3694], ["Si", 0.0039, 0.251, 0.3311], ["Si", 0.2571, 0.0056, 0.3308], ["Si", 0.009, 0.755, 0.3295], ["Si", 0.2514, 0.5026, 0.3302], ["Si", 0.5067, 0.2509, 0.3299], ["Si", 0.7524, 0.0023, 0.3315], ["Si", 0.5069, 0.7504, 0.3311], ["Si", 0.7509, 0.5037, 0.3303], ["Si", 0.125, 0.125, 0.2882], ["Si", 0.375, 0.375, 0.2882], ["Si", 0.125, 0.625, 0.2882], ["Si", 0.375, 0.875, 0.2882], ["Si", 0.625, 0.125, 0.2882], ["Si", 0.875, 0.375, 0.2882], ["Si", 0.625, 0.625, 0.2882], ["Si", 0.875, 0.875, 0.2882], ["Si", 0.0, 0.0, 0.247], ["Si", 0.25, 0.25, 0.247], ["Si", 0.0, 0.5, 0.247], ["Si", 0.25, 0.75, 0.247], ["Si", 0.5, 0.0, 0.247], ["Si", 0.75, 0.25, 0.247], ["Si", 0.5, 0.5, 0.247], ["Si", 0.75, 0.75, 0.247], ["Si", 0.125, 0.375, 0.2058], ["Si", 0.375, 0.125, 0.2058], ["Si", 0.125, 0.875, 0.2058], ["Si", 0.375, 0.625, 0.2058], ["Si", 0.625, 0.375, 0.2058], ["Si", 0.875, 0.125, 0.2058], ["Si", 0.625, 0.875, 0.2058], ["Si", 0.875, 0.625, 0.2058], ["Si", 0.0, 0.25, 0.1647], ["Si", 0.25, 0.0, 0.1647], ["Si", 0.0, 0.75, 0.1647], ["Si", 0.25, 0.5, 0.1647], ["Si", 0.5, 0.25, 0.1647], ["Si", 0.75, 0.0, 0.1647], ["Si", 0.5, 0.75, 0.1647], ["Si", 0.75, 0.5, 0.1647], ["Si", 0.125, 0.125, 0.1235], ["Si", 0.375, 0.375, 0.1235], ["Si", 0.125, 0.625, 0.1235], ["Si", 0.375, 0.875, 0.1235], ["Si", 0.625, 0.125, 0.1235], ["Si", 0.875, 0.375, 0.1235], ["Si", 0.625, 0.625, 0.1235], ["Si", 0.875, 0.875, 0.1235], ["Si", 0.9922, 0.0068, 0.0842], ["Si", 0.2536, 0.2484, 0.0833], ["Si", 0.0018, 0.4991, 0.0825], ["Si", 0.2547, 0.7468, 0.0806], ["Si", 0.5062, 0.9936, 0.0822], ["Si", 0.7502, 0.248, 0.0795], ["Si", 0.4992, 0.5001, 0.08], ["Si", 0.7561, 0.745, 0.0819], ["Si", 0.1287, 0.3758, 0.0431], ["Si", 0.3879, 0.1274, 0.0432], ["Si", 0.118, 0.8797, 0.0472], ["Si", 0.3804, 0.6265, 0.0349], ["Si", 0.6237, 0.3713, 0.0374], ["Si", 0.8733, 0.1203, 0.0369], ["Si", 0.6287, 0.8651, 0.0406], ["Si", 0.8879, 0.6248, 0.0391], ["Si", 0.0297, 0.2299, 0.0018], ["Si", 0.234, 0.0191, 0.0113], ["Si", 0.9907, 0.7816, 0.9997], ["Si", 0.2618, 0.4812, 0.9981], ["Si", 0.4756, 0.266, 0.9947], ["Si", 0.764, 0.9692, 0.9974], ["Si", 0.5405, 0.7215, 0.9934], ["Si", 0.7461, 0.5105, 0.0007], ["O", 0.5636, 0.2077, 0.7937], ["Sr", 0.7431, 0.4429, 0.5927], ["O", 0.3102, 0.1863, 0.5301], ["Sr", 0.3506, 0.1986, 0.7668], ["O", 0.4221, 0.8153, 0.6569], ["O", 0.5511, 0.0425, 0.6779], ["O", 0.9253, 0.9748, 0.7541], ["O", 0.1236, 0.7382, 0.534], ["O", 0.2381, 0.1955, 0.449], ["O", 0.7278, 0.9379, 0.8069], ["O", 0.2474, 0.9647, 0.5048], ["O", 0.8026, 0.2786, 0.8934], ["O", 0.7331, 0.8808, 0.5338], ["O", 0.9949, 0.0144, 0.9348], ["Sr", 0.1118, 0.6304, 0.9017], ["O", 0.0072, 0.2877, 0.9563], ["O", 0.9751, 0.2898, 0.707], ["Ta", 0.2599, 0.7967, 0.5085], ["O", 0.2121, 0.873, 0.7903], ["Sr", 0.1522, 0.2251, 0.6641], ["O", 0.6492, 0.6149, 0.9821], ["O", 0.7518, 0.2904, 0.6465], ["O", 0.151, 0.8386, 0.8813], ["O", 0.5694, 0.7545, 0.8427], ["O", 0.0518, 0.0363, 0.4574], ["Ta", 0.8875, 0.8702, 0.8165], ["Sr", 0.0308, 0.6522, 0.6519], ["O", 0.6364, 0.4513, 0.8211], ["O", 0.0372, 0.0822, 0.5353], ["Ta", 0.7337, 0.7731, 0.5802], ["O", 0.3147, 0.4593, 0.561], ["O", 0.8091, 0.1892, 0.5549], ["Sr", 0.4746, 0.9885, 0.9301], ["O", 0.3637, 0.3685, 0.9899], ["O", 0.8647, 0.858, 0.9886], ["O", 0.6284, 0.7105, 0.6249], ["Ta", 0.3756, 0.3013, 0.5677], ["O", 0.3397, 0.2498, 0.6193], ["O", 0.1802, 0.0617, 0.7241], ["Sr", 0.6845, 0.0284, 0.7416], ["O", 0.7001, 0.0094, 0.956], ["O", 0.7015, 0.2504, 0.7211], ["O", 0.6704, 0.8329, 0.7001], ["O", 0.8123, 0.446, 0.9615], ["O", 0.0118, 0.541, 0.4559], ["O", 0.3915, 0.8632, 0.427], ["Ta", 0.3631, 0.4953, 0.6991], ["Sr", 0.0078, 0.1852, 0.7822], ["Sr", 0.6606, 0.614, 0.697], ["O", 0.3811, 0.9346, 0.8507], ["O", 0.5548, 0.9952, 0.461], ["Sr", 0.6345, 0.1272, 0.5131], ["O", 0.5571, 0.545, 0.4548], ["O", 0.8943, 0.5358, 0.8896], ["O", 0.2114, 0.1245, 0.8168], ["O", 0.3186, 0.3284, 0.7055], ["O", 0.2439, 0.553, 0.8439], ["O", 0.3808, 0.6254, 0.7371], ["Sr", 0.5289, 0.2574, 0.6645], ["O", 0.9177, 0.4226, 0.5434], ["Ta", 0.0462, 0.9596, 0.713], ["O", 0.2441, 0.5579, 0.6637], ["Ta", 0.2057, 0.3895, 0.8419], ["Sr", 0.8182, 0.0453, 0.8949], ["O", 0.1665, 0.3561, 0.7892], ["Ta", 0.9666, 0.2544, 0.5509], ["O", 0.2431, 0.7142, 0.4574], ["O", 0.0953, 0.2886, 0.5085], ["O", 0.7243, 0.2509, 0.4611], ["O", 0.4926, 0.9445, 0.7748], ["O", 0.4851, 0.2123, 0.9492], ["O", 0.0118, 0.9872, 0.8329], ["Sr", 0.4559, 0.5809, 0.8053], ["Sr", 0.8314, 0.0943, 0.6221], ["O", 0.0741, 0.3678, 0.8809], ["Ta", 0.5461, 0.9196, 0.8284], ["Sr", 0.581, 0.7593, 0.488], ["Sr", 0.7, 0.6994, 0.9039], ["O", 0.3849, 0.3783, 0.4291], ["O", 0.2024, 0.5029, 0.9543], ["Sr", 0.3293, 0.8399, 0.7281], ["O", 0.1019, 0.8042, 0.7001], ["O", 0.9897, 0.0305, 0.6664], ["Sr", 0.1281, 0.5069, 0.5141], ["O", 0.8452, 0.8275, 0.8696], ["O", 0.3973, 0.7498, 0.5365], ["Ta", 0.5785, 0.8852, 0.6561], ["O", 0.9172, 0.72, 0.7945], ["O", 0.8991, 0.8818, 0.4283], ["O", 0.7745, 0.469, 0.7394], ["O", 0.6948, 0.6311, 0.5485], ["Ta", 0.1669, 0.1288, 0.497], ["O", 0.8931, 0.7549, 0.5966], ["O", 0.8176, 0.295, 0.7958], ["Ta", 0.1385, 0.9378, 0.9282], ["Sr", 0.9405, 0.8817, 0.5075], ["Ta", 0.8278, 0.3613, 0.6946], ["Sr", 0.8636, 0.5122, 0.8112], ["Ta", 0.909, 0.3836, 0.9166], ["O", 0.5194, 0.7776, 0.9493], ["Sr", 0.2427, 0.2651, 0.9308], ["O", 0.4952, 0.4941, 0.6623], ["O", 0.7738, 0.7114, 0.4584], ["O", 0.5467, 0.3015, 0.5655], ["Ta", 0.2071, 0.9642, 0.8359], ["O", 0.2725, 0.943, 0.9702], ["O", 0.3497, 0.3185, 0.8608], ["Sr", 0.4105, 0.6371, 0.6071], ["O", 0.6768, 0.935, 0.6099], ["O", 0.599, 0.0353, 0.8695], ["O", 0.2274, 0.0604, 0.9008], ["O", 0.8748, 0.3839, 0.4211], ["Sr", 0.5747, 0.2646, 0.8674], ["O", 0.0724, 0.7729, 0.9584], ["O", 0.0164, 0.252, 0.6035], ["O", 0.5176, 0.4256, 0.7463], ["Sr", 0.7773, 0.4978, 0.4828], ["O", 0.8528, 0.5109, 0.6632], ["O", 0.1478, 0.1341, 0.9924], ["Ta", 0.656, 0.3411, 0.7736]]}, "structure_after_r2scan": {"lattice_angstrom": [[10.88, 0.0, 0.0], [0.0, 10.88, 0.0], [0.0, 0.0, 33.032]], "sites_fractional": [["Si", 0.9886, 0.9894, 0.4097], ["Si", 0.2823, 0.272, 0.4103], ["Si", 0.9807, 0.4858, 0.4119], ["Si", 0.2778, 0.7691, 0.4097], ["Si", 0.4921, 0.9729, 0.4152], ["Si", 0.7633, 0.276, 0.4129], ["Si", 0.4842, 0.4819, 0.4149], ["Si", 0.7883, 0.7701, 0.4124], ["Si", 0.1295, 0.3767, 0.3731], ["Si", 0.3872, 0.1226, 0.3729], ["Si", 0.1318, 0.8789, 0.371], ["Si", 0.378, 0.6199, 0.3714], ["Si", 0.6231, 0.3782, 0.3708], ["Si", 0.8723, 0.1295, 0.3724], ["Si", 0.6327, 0.871, 0.3728], ["Si", 0.8822, 0.6269, 0.3692], ["Si", 0.0024, 0.2514, 0.3307], ["Si", 0.2553, 0.0051, 0.33], ["Si", 0.0058, 0.7532, 0.329], ["Si", 0.2489, 0.5009, 0.3297], ["Si", 0.5034, 0.2497, 0.3294], ["Si", 0.7502, 0.0013, 0.3303], ["Si", 0.5034, 0.749, 0.3304], ["Si", 0.7496, 0.5031, 0.3294], ["Si", 0.125, 0.125, 0.2882], ["Si", 0.375, 0.375, 0.2882], ["Si", 0.125, 0.625, 0.2882], ["Si", 0.375, 0.875, 0.2882], ["Si", 0.625, 0.125, 0.2882], ["Si", 0.875, 0.375, 0.2882], ["Si", 0.625, 0.625, 0.2882], ["Si", 0.875, 0.875, 0.2882], ["Si", 0.0, 0.0, 0.247], ["Si", 0.25, 0.25, 0.247], ["Si", 0.0, 0.5, 0.247], ["Si", 0.25, 0.75, 0.247], ["Si", 0.5, 0.0, 0.247], ["Si", 0.75, 0.25, 0.247], ["Si", 0.5, 0.5, 0.247], ["Si", 0.75, 0.75, 0.247], ["Si", 0.125, 0.375, 0.2058], ["Si", 0.375, 0.125, 0.2058], ["Si", 0.125, 0.875, 0.2058], ["Si", 0.375, 0.625, 0.2058], ["Si", 0.625, 0.375, 0.2058], ["Si", 0.875, 0.125, 0.2058], ["Si", 0.625, 0.875, 0.2058], ["Si", 0.875, 0.625, 0.2058], ["Si", 0.0, 0.25, 0.1647], ["Si", 0.25, 0.0, 0.1647], ["Si", 0.0, 0.75, 0.1647], ["Si", 0.25, 0.5, 0.1647], ["Si", 0.5, 0.25, 0.1647], ["Si", 0.75, 0.0, 0.1647], ["Si", 0.5, 0.75, 0.1647], ["Si", 0.75, 0.5, 0.1647], ["Si", 0.125, 0.125, 0.1235], ["Si", 0.375, 0.375, 0.1235], ["Si", 0.125, 0.625, 0.1235], ["Si", 0.375, 0.875, 0.1235], ["Si", 0.625, 0.125, 0.1235], ["Si", 0.875, 0.375, 0.1235], ["Si", 0.625, 0.625, 0.1235], ["Si", 0.875, 0.875, 0.1235], ["Si", 0.9909, 0.0076, 0.0841], ["Si", 0.2504, 0.2507, 0.0827], ["Si", 0.9989, 0.5009, 0.0825], ["Si", 0.251, 0.7497, 0.0807], ["Si", 0.5013, 0.9972, 0.082], ["Si", 0.7462, 0.2502, 0.0799], ["Si", 0.4953, 0.5013, 0.08], ["Si", 0.7529, 0.7466, 0.0821], ["Si", 0.1221, 0.3762, 0.0425], ["Si", 0.3805, 0.1274, 0.0412], ["Si", 0.113, 0.8795, 0.0459], ["Si", 0.3719, 0.6267, 0.0352], ["Si", 0.616, 0.3708, 0.0372], ["Si", 0.8663, 0.1201, 0.0379], ["Si", 0.6209, 0.8654, 0.0416], ["Si", 0.8805, 0.6234, 0.039], ["Si", 0.0171, 0.232, 0.0024], ["Si", 0.2226, 0.0223, 0.009], ["Si", 0.9787, 0.7816, 0.0002], ["Si", 0.252, 0.4835, 0.9974], ["Si", 0.4657, 0.2706, 0.9933], ["Si", 0.7556, 0.9697, 0.9992], ["Si", 0.5299, 0.7225, 0.9951], ["Si", 0.7342, 0.5128, 0.0009], ["O", 0.5244, 0.201, 0.795], ["Sr", 0.7088, 0.4359, 0.5922], ["O", 0.2832, 0.1884, 0.5294], ["Sr", 0.3142, 0.1739, 0.7689], ["O", 0.3734, 0.8108, 0.6567], ["O", 0.5196, 0.0358, 0.6721], ["O", 0.8763, 0.9695, 0.7549], ["O", 0.0891, 0.7414, 0.5296], ["O", 0.2237, 0.2002, 0.4491], ["O", 0.6752, 0.9241, 0.8035], ["O", 0.2229, 0.9674, 0.5044], ["O", 0.7743, 0.2743, 0.8938], ["O", 0.7161, 0.8565, 0.5358], ["O", 0.9652, 0.0115, 0.9385], ["Sr", 0.0873, 0.6287, 0.9011], ["O", 0.9869, 0.2903, 0.9574], ["O", 0.9232, 0.2815, 0.7059], ["Ta", 0.2312, 0.7981, 0.5071], ["O", 0.1553, 0.9067, 0.7872], ["Sr", 0.1065, 0.2271, 0.6644], ["O", 0.6377, 0.6173, 0.9823], ["O", 0.7024, 0.2807, 0.6458], ["O", 0.112, 0.847, 0.8796], ["O", 0.5065, 0.7571, 0.8421], ["O", 0.0363, 0.0411, 0.4536], ["Ta", 0.8375, 0.8689, 0.815], ["Sr", 0.9816, 0.635, 0.6586], ["O", 0.5981, 0.4498, 0.8218], ["O", 0.0039, 0.0773, 0.5311], ["Ta", 0.6987, 0.7518, 0.5814], ["O", 0.265, 0.457, 0.5651], ["O", 0.7672, 0.1774, 0.5504], ["Sr", 0.4703, 0.9913, 0.9372], ["O", 0.3556, 0.3738, 0.9874], ["O", 0.8515, 0.8556, 0.9895], ["O", 0.5782, 0.6957, 0.6245], ["Ta", 0.3327, 0.3009, 0.5697], ["O", 0.2918, 0.2389, 0.6194], ["O", 0.1245, 0.0651, 0.7196], ["Sr", 0.6396, 0.0212, 0.7391], ["O", 0.6871, 0.0136, 0.9587], ["O", 0.6445, 0.2472, 0.7208], ["O", 0.6185, 0.8216, 0.7003], ["O", 0.7928, 0.4493, 0.9603], ["O", 0.9984, 0.5423, 0.4564], ["O", 0.3872, 0.8639, 0.4252], ["Ta", 0.3135, 0.4803, 0.7041], ["Sr", 0.9591, 0.1847, 0.7791], ["Sr", 0.6084, 0.6036, 0.6978], ["O", 0.3293, 0.9565, 0.8446], ["O", 0.5471, 0.9975, 0.4597], ["Sr", 0.5857, 0.1585, 0.5063], ["O", 0.5458, 0.5446, 0.454], ["O", 0.8716, 0.5272, 0.8869], ["O", 0.1526, 0.1502, 0.82], ["O", 0.2788, 0.3095, 0.7083], ["O", 0.1965, 0.5354, 0.8436], ["O", 0.3249, 0.6166, 0.7404], ["Sr", 0.4795, 0.2499, 0.6632], ["O", 0.8797, 0.4112, 0.5417], ["Ta", 0.9951, 0.9544, 0.7128], ["O", 0.1868, 0.533, 0.6694], ["Ta", 0.1624, 0.3694, 0.8388], ["Sr", 0.7944, 0.043, 0.8956], ["O", 0.1002, 0.3666, 0.787], ["Ta", 0.9269, 0.2403, 0.5483], ["O", 0.2299, 0.7216, 0.4552], ["O", 0.0634, 0.2852, 0.5084], ["O", 0.7091, 0.2597, 0.4581], ["O", 0.4443, 0.9501, 0.7724], ["O", 0.4745, 0.2189, 0.947], ["O", 0.9561, 0.9932, 0.8335], ["Sr", 0.4049, 0.5674, 0.8087], ["Sr", 0.7761, 0.0866, 0.6192], ["O", 0.0444, 0.3515, 0.882], ["Ta", 0.4956, 0.9219, 0.8271], ["Sr", 0.5584, 0.7566, 0.4879], ["Sr", 0.6572, 0.6915, 0.9011], ["O", 0.3817, 0.3741, 0.4281], ["O", 0.1902, 0.5059, 0.9536], ["Sr", 0.2784, 0.8294, 0.7289], ["O", 0.0573, 0.8001, 0.7011], ["O", 0.9214, 0.0129, 0.6673], ["Sr", 0.0829, 0.5063, 0.5197], ["O", 0.7949, 0.8275, 0.8682], ["O", 0.3635, 0.7463, 0.5369], ["Ta", 0.5339, 0.8722, 0.6547], ["O", 0.8724, 0.7181, 0.7943], ["O", 0.8896, 0.8812, 0.4246], ["O", 0.7252, 0.4621, 0.7395], ["O", 0.6547, 0.6155, 0.5481], ["Ta", 0.1411, 0.1302, 0.4947], ["O", 0.8509, 0.7135, 0.6013], ["O", 0.7721, 0.2889, 0.7946], ["Ta", 0.1101, 0.9417, 0.9283], ["Sr", 0.907, 0.8799, 0.5025], ["Ta", 0.7741, 0.3508, 0.6944], ["Sr", 0.8343, 0.5036, 0.8095], ["Ta", 0.8846, 0.3784, 0.9159], ["O", 0.5029, 0.7763, 0.9504], ["Sr", 0.2216, 0.2712, 0.9302], ["O", 0.44, 0.4873, 0.6654], ["O", 0.7572, 0.7196, 0.4574], ["O", 0.5032, 0.3097, 0.57], ["Ta", 0.1518, 0.9827, 0.8363], ["O", 0.2568, 0.9523, 0.966], ["O", 0.3212, 0.3167, 0.8532], ["Sr", 0.3634, 0.63, 0.6086], ["O", 0.6388, 0.9136, 0.6089], ["O", 0.5608, 0.0262, 0.8697], ["O", 0.1771, 0.0711, 0.8978], ["O", 0.8696, 0.3835, 0.4199], ["Sr", 0.5423, 0.2585, 0.8686], ["O", 0.0561, 0.7732, 0.9577], ["O", 0.9686, 0.2364, 0.6017], ["O", 0.4664, 0.4212, 0.749], ["Sr", 0.7589, 0.4995, 0.4798], ["O", 0.7975, 0.5005, 0.6636], ["O", 0.135, 0.1375, 0.9908], ["Ta", 0.6099, 0.3386, 0.7751]]}, "definitions": "The barrier for holes is the channel's valence edge less the insulator's, and that for electrons is the insulator's conduction edge less the channel's. By our own rule, the glass's valence edge passes over one filled level for every 20 anions, which in oxides usually puts it 0.2 to 0.7 eV under the highest, and with nitrogen can put it further. Its conduction edge passes over up to as many empty levels that are spread over fewer than ten atoms.", "run_times": ["r²SCAN and HSE06 on the channel's crystal in our DFT code (8 atoms): 26 s on 16 vCPUs (Intel Xeon).", "melt, quench and vibrations of the glass with PET-MAD, 6 runs (104 atoms): 2,223 to 2,954 s each on 4 vCPUs (AMD EPYC).", "r²SCAN relaxation of the glass in our DFT code, 6 runs (104 atoms): 167 to 684 s each on 16 vCPUs (AMD EPYC).", "levels of the glass in our DFT code, once with HSE06 and twice with dielectric-dependent PBE0, 6 runs (104 atoms): 292 to 450 s each on 16 vCPUs (AMD EPYC).", "melt and quench of the insulator on the channel with PET-MAD, 10 runs (208 atoms): 843 to 2,215 s each on 16 vCPUs (AMD EPYC, Intel Xeon).", "r²SCAN relaxation of the stack in our DFT code, 10 runs (208 atoms): 135 to 441 s each on 16 vCPUs (AMD EPYC, Intel Xeon)."]}